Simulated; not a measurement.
{"formula": "Li2Mg3NpS6", "space_group": "C2/m", "property": "band gap", "method": {"name": "HSE06, without phonons or spin–orbit coupling", "program": "dft", "known_error": "We have no test on such magnets, and in our tests on four magnetic dioxides of actinides HSE06 missed the measured gap by 0.3 eV on average."}, "notes": ["Whether the gap is direct is judged in the zone of the magnetic cell, which is twice as large as the crystal's primitive cell and folds its bands.", "Spin–orbit coupling, which is left out, splits a partly filled f shell, and may change this gap markedly.", "The remaining notes are on the crystal's structure and ground state.", "A partly filled 5f shell has several states in r²SCAN, and a calculation can end in one that is up to 0.1 eV per atom above the lowest, with another gap and another ranking of the magnetic orders.", "The ground state's moments on neptunium are the spins alone, without the orbital moments that spin–orbit coupling brings. The real moments on neptunium, and their order, may be quite different, or they may vanish.", "r²SCAN puts the filled 5f levels of neptunium too high and the empty ones too low, so the real gap may be much wider than r²SCAN's.", "r²SCAN can choose the wrong magnetic order, or give one to a crystal that really has none."], "structure": {"cell": {"a": 6.48, "b": 11.216, "c": 6.511, "beta": 109.46}, "sites": [["Li", "4g", 0, 0.166, 0], ["Mg", "2c", 0, 0, 0.5], ["Mg", "4h", 0, 0.3339, 0.5], ["Np", "2b", 0, 0.5, 0], ["S", "4i", 0.2525, 0, 0.2564], ["S", "8j", 0.2472, 0.1664, 0.7384]], "relaxed_in": "r²SCAN", "starting_structure": "a calculated one from the Alexandria database"}, "values": {"band_gap_eV": 2.9, "gap_type": "direct", "least_direct_gap_eV": 2.9, "band_gap_with_spin_orbit_eV": null}, "ground_state": {"method": "r²SCAN", "program": "dft", "energy_above_hull_meV_per_atom": 0, "band_gap_eV": 1.54, "band_gap_with_spin_orbit_eV": 1.42, "magnetic_order": "antiferromagnetic"}, "notes_on_the_results": {"notes": ["HSE06 with spin–orbit coupling isn't set up here for magnets. The change that the coupling makes in r²SCAN would leave a gap of 2.78 eV, but what it does to this partly filled shell there needn't hold in HSE06."]}, "run_times": {"this_property": ["HSE06 single point with band energies, 2 runs (24 atoms, 24 k-points, bands at 5 k-points, spin-polarised): 7.9 to 13 min each on 32 vCPUs (Intel Xeon).", "PBEsol+U single point, 2 runs (24 atoms, 8 k-points, spin-polarised): 24 s to 2.0 min each on 4 vCPUs (Intel Xeon).", "PBEsol+U single point (24 atoms, 8 k-points, spin-polarised): 78 s on 16 vCPUs (Intel Xeon).", "PBEsol+U search for the lowest filling of the orbitals (24 atoms, 8 k-points, spin-polarised, light settings): 8.2 min on 4 vCPUs (Intel Xeon).", "Together these used 12 vCPU-hours."]}}